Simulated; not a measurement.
{"formula": "Li2TaNbO6", "space_group": "R3", "property": "point defect", "of": {"defect": "O vacancy", "site": ["O", "9b", 0.0456, 0.3437, 0.7814]}, "method": {"name": "HSE06 supercell at one k-point, with the atoms relaxed from where r²SCAN left them after a search in PBEsol, and corrected for its size, with r²SCAN's changes of energy in a larger supercell of 190 atoms", "program": "VASP 6.6.1, with our DFT code for the band gap and the permittivities, and pydefect 0.10.1 for the correction", "known_error": "Seven anion vacancies' levels were 0.5 eV from measured ones on average; those tests had no larger supercell and no relaxation in the hybrid."}, "notes": ["An element's sites are numbered in the order in which the structure lists them.", "The remaining notes are on the crystal's structure and ground state.", "In a wide-gap oxide of Ti, V, Nb, Ta, Mo or W, the gap in r²SCAN is typically 0 to 15% below the measured edge of absorption, by our tests."], "caution": "Some of these results are doubtful; see the notes after them.", "values": {"host_band_gap_eV": 5.15, "stable_charges": [2, 1, 0], "further_charges_may_be_stable": true, "transition_levels": [{"charges": "+2/+1", "above_valence_band_eV": 4.3, "below_conduction_band_eV": 0.85}, {"charges": "+1/0", "above_valence_band_eV": 4.47, "below_conduction_band_eV": 0.68}], "capture_of_a_carrier": {"charge_before": 1, "captures": "hole", "zero_phonon_line_eV": 4.3, "relaxation_energy_eV": 1.02, "mean_phonon_energy_meV": 62, "huang_rhys_factor": 16.3, "classical_barrier_to_nonradiative_capture_eV": 2.64, "emission_peak_if_radiative_eV": 3.28, "emission_width_at_300_K_eV": 0.65}}, "structure": {"cell": {"a": 5.136, "c": 13.84}, "sites": [["Li", "3a", 0, 0, 0], ["Li", "3a", 0, 0, 0.4965], ["Ta", "3a", 0, 0, 0.7152], ["Nb", "3a", 0, 0, 0.2159], ["O", "9b", 0.0456, 0.3437, 0.7814], ["O", "9b", 0.0466, 0.7029, 0.2817]], "relaxed_in": "r²SCAN", "starting_structure": "an ordered model of a disordered alloy, made by putting other elements into a structure from the Materials Project or the Crystallography Open Database and relaxing it with the learned potential PET-OMat"}, "ground_state": {"method": "r²SCAN", "program": "our DFT code", "energy_above_hull_meV_per_atom": 2, "magnetic_order": "none"}, "notes_on_the_results": {"notes": ["Charges from +2 to 0 were calculated, in a supercell of 80 atoms whose images lie 10.3 Å apart. There, at one mean-value k-point, away from Γ, VASP relaxed twelve defect structures with PBEsol, and then, with r²SCAN, the best at each charge that the defect held. A relaxation stops, often at its first step in the second functional, once it is predicted to gain under 4 meV more in the first or 8 meV in the second, and that gain is counted. One that runs out of steps may have up to 50 meV left. The size correction (after Kumagai and Oba) uses a static permittivity of 29 to 41 by axis. Each of two sites of O had its own search through the charges. The numbers here are for the site O1, on which the defect costs least in r²SCAN, to within 0.1 eV, in mid-gap.", "VASP then relaxed the perfect cell and three of the defect's structures in HSE06, on the same lattice. The perfect cell's atoms moved by up to 0.02 Å, which gained 0.12 eV, and the defect's structures were given the same moves beforehand. The valence-band top is the perfect cell's highest level, moved by r²SCAN's step from its k-point to the true top. The gap of 5.15 eV is HSE06's by our DFT code on r²SCAN's structure, plus the 0.05 eV by which relaxing widened it at the cell's k-point. These values leave out spin–orbit coupling, which narrows the ground state's gap by 0.07 eV.", "With r²SCAN, VASP also relaxed the states that are stable or nearly so in a larger supercell, of 190 atoms whose images lie 13.7 Å apart, and corrected them likewise. That changed their energies by −0.09 eV at +2, −0.02 eV at +1 and +0.04 eV at 0. HSE06 wasn't run in that cell, and its energies at those charges are given the same changes.", "As the Fermi level rises through the gap, the defect's charge goes from +2 to +1, then 0. (+2/+1) lies 4.30 eV above the valence-band top and 0.85 eV below the conduction-band bottom. (+1/0) lies 4.47 eV above the valence-band top and 0.68 eV below the conduction-band bottom. No negative state was found to be stable in the gap.", "Counting from the valence-band top, the study from r²SCAN's energies, in HSE06's gap of 5.10 eV on r²SCAN's structure, has (+2/+1) at 4.17 eV; (+1/0) at 4.39 eV.", "At a charge of +2, its nearest Ta (at first 1.89 Å away) moves about 0.45 Å outwards, its 2 nearest Li (at first 2.05 to 2.25 Å away) move about 0.25 Å outwards, and its nearest Nb (at first 2.10 Å away) moves about 0.2 Å outwards. At a charge of +1, with one unpaired electron and 57% of the atoms' spin on one Nb and one Ta, its nearest Ta (at first 1.89 Å away) moves about 0.25 Å outwards, its 2 nearest Li (at first 2.05 to 2.25 Å away) move about 0.15 Å outwards, and its nearest Nb (at first 2.10 Å away) moves about 0.1 Å outwards. At a charge of 0, its nearest Ta (at first 1.89 Å away) moves about 0.15 Å outwards, its 2 nearest Li (at first 2.05 to 2.25 Å away) move about 0.1 Å outwards, and its nearest Nb (at first 2.10 Å away) moves about 0.05 Å inwards.", "The defect's own relaxation in HSE06 gained 0.01 eV at +2, 0.02 eV at +1 and 0.03 eV at 0.", "At a charge of +1 the defect can capture a hole from the valence-band top, which frees 4.30 eV. The atoms then move, by 3.0 amu^½ Å in mass-weighted distance, and give 1.02 eV to phonons, so the emission peaks at 3.28 eV. Of that relaxation, 0.36 eV is the correction for the cell's size, mostly for the ions' polarisation beyond it. The motion and its forces are only those within the cell. By the forces that set off that motion, the phonons' mean energy is 62 meV, and so the Huang–Rhys factor is 16. That makes the band 0.59 eV wide at half its height in the cold, and 0.65 eV at 300 K. The two states' parabolas cross 2.6 eV up, which is the classical barrier to capture without light. Any error in HSE06's gap passes into these energies. Stiff modes rule the phonons' mean energy, so the Huang–Rhys factor is a lower bound. In our one test, HSE06 put the emission of C in GaN 0.6 eV too low.", "No run was made at a negative charge, since the search stops where PBEsol shows no level of the defect's own for more electrons, so such a state isn't ruled out.", "The levels on the other site are only for information, and are from r²SCAN's energies in the first supercell, counted from HSE06's valence-band top. On O2 it costs 0.01 eV less in mid-gap, and has (+2/+1) at 4.02 eV; (+1/0) at 4.36 eV.", "The charge +1 is stable by only 0.08 eV, which is within this method's error, so it may not be stable at all. In such a compound of Nb and Ta, HSE06's gap may be too wide as well as too narrow, and the levels' depths err with it."]}, "run_times": {"this_property": ["Our DFT code, r²SCAN single point (10 atoms, 98 k-points): 5 s on 4 vCPUs (AMD EPYC).", "Our DFT code, HSE06 single point with band energies (10 atoms, 4×4×4 k-mesh, bands at 6 k-points): 18 s on 16 vCPUs (AMD EPYC).", "Our DFT code, r²SCAN single point with band energies (10 atoms, 6×6×6 k-mesh, bands at 4 k-points): 12 s on 4 vCPUs (Intel Xeon Platinum 8488C).", "Our DFT code, r²SCAN DFPT Γ-point phonons, permittivity and Born charges with their ground state (10 atoms, 98 k-points, further k-points of its own for the field's response): 14 s on 16 vCPUs (AMD EPYC).", "pydefect, finite-size charge corrections, 18 runs: 2 to 3 s each on 4 vCPUs, summing to 37 s.", "Its runs, timed or not, include those on the perfect crystal, and the semilocal search for the defect's structures."]}}